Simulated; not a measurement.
{"formula": "Zr3Pd4Sb4", "space_group": "I-42m", "property": "Pockels effect", "method": {"name": "r²SCAN perturbation theory for χ⁽²⁾, the Raman tensors, the Born charges and the vibrations at Γ, in a clamped cell at 0 K and at low optical frequency", "program": "The DFT code, with our own scripts for combining those by Veithen, Gonze and Ghosez's formula", "known_error": "In our tests on three crystals whose gaps in r²SCAN are under 1.5 eV, CdSe's r was 0.9 times the measured one, GaAs's 1.4 times, and CuCl's had the wrong sign."}, "notes": ["r is in Voigt's notation, with x, y and z along a, b and c. Symmetry gives the entries that aren't listed, and all change sign in the inverted crystal.", "Each largest value is over all polarisations of the light and directions of the field. The field's sense, which isn't given, is the one that makes r positive, and its parts' signs follow that.", "A field E changes the refractive index n by −n³rE/2.", "The values leave out spin–orbit coupling."], "caution": "The crystal's structure or ground state is in some doubt; see the notes after the results.", "values": {"largest_r_pm_per_V": 1.14, "largest_n3r_pm_per_V": 80.8, "largest_n3r_over_the_permittivity_along_the_field_pm_per_V": 4.04, "of_the_largest_r": {"light_polarised": "at θ = 54° from z and φ = 45° from x", "field": "at θ = 56° from z and φ = 45° from x", "electrons_part_pm_per_V": 1.79, "ions_part_pm_per_V": -0.64, "clamped_permittivity_along_the_field": 20.0, "vibrations_that_give_most": [{"frequency_cm-1": 202, "part_pm_per_V": -0.32, "kinetic_energy": "58% on Zr and 38% on Pd"}, {"frequency_cm-1": 200, "part_pm_per_V": -0.18, "kinetic_energy": "60% on Zr and 40% on Pd"}]}, "r_pm_per_V": {"r41": 1.0, "r63": 0.98}, "electrons_parts_pm_per_V": {"r41": 1.56, "r63": 1.54}, "ions_parts_pm_per_V": {"r41": -0.56, "r63": -0.56}, "refractive_indices_for_light_polarised": {"across c": 4.143, "along c": 4.118}}, "structure": {"cell": {"a": 6.347, "c": 12.518}, "sites": [["Zr", "2a", 0, 0, 0], ["Zr", "4d", 0, 0.5, 0.25], ["Pd", "8i", 0.2401, 0.2401, 0.1288], ["Sb", "4c", 0, 0.5, 0], ["Sb", "4e", 0, 0, 0.2604]], "relaxed_in": "r²SCAN", "starting_structure": "a calculated one from the Open Quantum Materials Database"}, "ground_state": {"method": "r²SCAN", "program": "dft", "energy_above_hull_meV_per_atom": 0, "magnetic_order": "none"}, "notes_on_the_results": {"notes": ["The electrons' response keeps r²SCAN's own gap, which is about 0.8 eV on its k-mesh, though a mesh can miss the band edges. The cell is clamped, as above its acoustic resonances, so the part that a piezoelectric strain adds is left out.", "The product n³r is largest for about the same light and field as r.", "The ratio of n³r to the clamped permittivity along the field is largest for about the same light and field as r.", "The remaining notes are on the crystal's structure and ground state.", "Without spin–orbit coupling, a narrow gap in r²SCAN of a compound of Sb, Te, Hg or Tl can be too wide as well as too narrow."]}, "run_times": {"this_property": ["r²SCAN DFPT Raman tensors and χ⁽²⁾ with their ground state (11 atoms, 4×4×4 k-mesh, 7×7×7 k-mesh for the density and further k-points of its own for the field's response): 8.0 min on 16 vCPUs (Intel Xeon).", "r²SCAN DFPT Γ-point phonons, permittivity and Born charges with their ground state (11 atoms, 5×5×5 k-mesh, further k-points of its own for the field's response): 79 s on 16 vCPUs (AMD EPYC).", "Together these used 2.5 vCPU-hours."]}}